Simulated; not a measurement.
{"formula": "K2HgNpS4", "space_group": "P2/m", "property": "band gap", "method": {"name": "HSE06, without phonons or spin–orbit coupling", "program": "dft", "known_error": "We have no test on such magnets, and in our tests on four magnetic dioxides of actinides HSE06 missed the measured gap by 0.3 eV on average."}, "notes": ["The least direct gap is taken within one spin.", "Spin–orbit coupling, which is left out, splits a partly filled f shell, and may change this gap markedly.", "Coordinates of k are in the reciprocal axes of the conventional cell.", "The remaining notes are on the crystal's structure and ground state.", "A partly filled 5f shell has several states in r²SCAN, and a calculation can end in one that is up to 0.1 eV per atom above the lowest, with another gap and another ranking of the magnetic orders.", "The ground state's moments on neptunium are the spins alone, without the orbital moments that spin–orbit coupling brings. The real moments on neptunium, and their order, may be quite different, or they may vanish.", "r²SCAN puts the filled 5f levels of neptunium too high and the empty ones too low, so the real gap may be much wider than r²SCAN's.", "r²SCAN+rVV10 can choose the wrong magnetic order, or give one to a crystal that really has none."], "caution": "Some of these results are doubtful; see the notes after them.", "values": {"band_gap_eV": 1.6, "gap_type": "indirect", "valence_top_at": "zone-boundary point k = (0.5, 0, 0)", "conduction_bottom_at": "zone-boundary point k = (0.5, 0.5, 0)", "least_direct_gap_eV": 1.99, "least_direct_gap_at": "zone-boundary point k = (0.5, 0, 0)", "band_gap_with_spin_orbit_eV": null}, "structure": {"cell": {"a": 7.036, "b": 4.02, "c": 7.715, "beta": 110.08}, "sites": [["K", "1a", 0, 0, 0], ["K", "1e", 0.5, 0.5, 0], ["Hg", "1f", 0, 0.5, 0.5], ["Np", "1g", 0.5, 0, 0.5], ["S", "2m", 0.2379, 0, 0.6923], ["S", "2n", 0.2872, 0.5, 0.2836]], "relaxed_in": "r²SCAN+rVV10", "starting_structure": "a calculated one from the Alexandria database"}, "ground_state": {"method": "r²SCAN+rVV10", "program": "dft", "energy_above_hull_meV_per_atom": 55, "band_gap_eV": 0.68, "band_gap_with_spin_orbit_eV": 0.67, "magnetic_order": "ferromagnetic", "kind_of_order_is_decided_in_this_method": false}, "notes_on_the_results": {"notes": ["Both edges belong to the majority spin.", "HSE06's state is the lower of two that were found with the d or f orbitals filled differently, by 18 meV per atom.", "HSE06 with spin–orbit coupling isn't set up here for magnets. The change that the coupling makes in r²SCAN+rVV10 would leave a gap of 1.60 eV, but what it does to this partly filled shell there needn't hold in HSE06.", "The remaining notes are on the crystal's structure and ground state.", "The magnetic order is undecided, since the lowest states are too close to rank with confidence."]}, "run_times": {"this_property": ["HSE06 single point with band energies, 2 runs (8 atoms, 45 k-points, bands at 14 k-points, spin-polarised): 2.4 to 6.1 min each on 16 vCPUs.", "PBEsol+U single point, 3 runs (8 atoms, 12 k-points, spin-polarised): 6 to 28 s each on 4 vCPUs (Intel Xeon), summing to 59 s.", "PBEsol+U search for the lowest filling of the orbitals (8 atoms, 12 k-points, spin-polarised, light settings): 1.9 min on 4 vCPUs (Intel Xeon).", "Together these used 2.5 vCPU-hours."]}}